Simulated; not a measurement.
{"guest": "O", "face": "TiN(100)", "about": "O in place of N, from the face inwards. That bears on whether it gathers at the face of a growing film of TiN, or is buried in it.", "method": "Plane-wave PAW DFT in VASP 6.6.1, with its usual datasets at 450 eV. rev-vdW-DF2 made the structures, from the proposals of the learned potential PET-MAD. RPBE, BEEF-vdW and r²SCAN+rVV10 are single points on those, with all lengths scaled to each one's own lattice. The face is an ideal one, in a small cell with no other defect, and energies are electronic unless they say otherwise. The slab is Ti48N48, 10.6 Å thick with its lowest 32 atoms held, in a cell of 0.72 nm² by 24.1 Å. Its k-mesh is 3×3 for structures and 4×4 shifted for energies, which are extrapolated from a Gaussian smearing of 0.2 eV, and have a dipole correction. The slab's runs have no spin, and each state was tested for a magnet from one start in rev-vdW-DF2. Against rev-vdW-DF2's, lengths are +1.1% in RPBE, +0.6% in BEEF-vdW, +0.0% in r²SCAN+rVV10. The guest is counted from H2O less H2, in the gas, and the atom that it replaces from NH3 less 3/2 H2, in the gas, which needn't be in equilibrium with this compound.", "search": "One N atom was replaced in each of 3 of its planes. At each site, PET-MAD relaxed 32 starts up to 1.5 Å off the site, and DFT the lowest one or two that stayed within 2.4 Å of it and left the other atoms on theirs. Any structure in which whole planes of the film had slid was set aside, even if lower, since these values are for the unfaulted film. The guest may be lower between the atoms, on top of the face, or where a neighbour has filled the site, none of which is sought here, and nor is any barrier.", "known_errors": ["Our check against measurements, mostly quoted ones, had only lone atoms in pure metals, with no halogen and only two on a lattice site. It added the interstitials' zero-point energies. For the deepest H's energy against the enthalpy of solution in the bulk, in 14 cases (H), rev-vdW-DF2 was off by a mean 0.11 eV (24% of their mean size), and by 21% in the changes between them, which met our mark. The first figure is 42% in RPBE, 52% in BEEF-vdW and 23% in r²SCAN+rVV10. For the face's state against the deepest, beside the enthalpy of segregation, in 15 cases (C, S, Si and H), rev-vdW-DF2 was off by a mean 0.29 eV (23% of their mean size), and by 56% in the changes between them, which missed our mark. The first figure is 25% in RPBE, 25% in BEEF-vdW and 30% in r²SCAN+rVV10. Those on a lattice site were off by 0.70 eV (50%) and 0.75 eV (79%), against measurements that we had marked beforehand as weak.", "In random samples, the differences between a case's states and tops moved by a mean 0.01 eV (1% of their mean size) and at most 0.10 eV, in 174 cases, with two more k-points each way in rev-vdW-DF2. Lone atoms' formation energies then moved by a mean 0.01 eV (1% of their mean size) and at most 0.14 eV, in 171 cases. The Bader charges' grid wasn't tested.", "Our DFT code, a second code with its own datasets, differed on the energies between states and tops by a mean 0.02 eV (1% of their mean size) and at most 0.14 eV, in 122 cases, and in r²SCAN+rVV10 by a mean 0.02 eV (1% of their mean size) and at most 0.15 eV, in 122 cases. It didn't repeat the formation energies.", "On lattice sites, a larger slab moved those differences in rev-vdW-DF2 by a mean 0.11 eV (13% of their mean size) and at most 0.53 eV, in 18 cases, and the formation energies by a mean 0.09 eV (5% of their mean size) and at most 0.59 eV, in 20 cases.", "Between the atoms, a larger slab moved those differences in rev-vdW-DF2 by a mean 0.08 eV (4% of their mean size) and at most 0.37 eV, in 9 cases, and the formation energies by a mean 0.05 eV (4% of their mean size) and at most 0.20 eV, in 9 cases.", "With three times the starts, on the same potential, 1 of 119 states and 1 of 15 tops were new or over 0.05 eV lower."], "sites": [{"site_under_the_outermost_atoms_Å": 0.0, "the_guest_lies": "in the site", "formation_energy_eV": {"rev-vdW-DF2": -0.59, "RPBE": -0.59, "BEEF-vdW": -0.66, "r²SCAN+rVV10": -0.59, "range": "0.07 eV, 12% of their mean size", "signs": "agree"}, "energy_over_that_at_4.3_Å_eV": {"rev-vdW-DF2": -0.54, "RPBE": -0.53, "BEEF-vdW": -0.54, "r²SCAN+rVV10": -0.51, "range": "0.03 eV, 6% of their mean size", "signs": "agree"}, "in_rev-vdW-DF2": {"move_off_the_site_Å": 0.01, "height_over_the_clean_face's_outermost_atoms_Å": -0.01, "nearest_neighbours_Å": {"Ti": [2.21, 2.22, 2.22, 2.22, 2.22]}, "bader_charge_e": -1.37, "largest_move_of_a_film_atom_Å": 0.1, "it_and_its_neighbours_Å": "O 0.00 0.00 -0.01; Ti 0.00 0.00 -2.22; Ti -2.21 0.00 -0.17; Ti 0.00 -2.21 -0.17; Ti 0.00 2.21 -0.17; Ti 2.21 0.00 -0.17"}}, {"site_under_the_outermost_atoms_Å": 2.1, "the_guest_lies": "in the site", "formation_energy_eV": {"rev-vdW-DF2": 0.33, "RPBE": 0.32, "BEEF-vdW": 0.27, "r²SCAN+rVV10": 0.31, "range": "0.06 eV, 20% of their mean size", "signs": "agree"}, "energy_over_that_at_4.3_Å_eV": {"signs": "agree"}, "in_rev-vdW-DF2": {"move_off_the_site_Å": 0.01, "height_over_the_clean_face's_outermost_atoms_Å": -2.15, "nearest_neighbours_Å": {"Ti": [2.0, 2.21, 2.21, 2.21, 2.21, 2.21]}, "bader_charge_e": -1.38, "largest_move_of_a_film_atom_Å": 0.11, "it_and_its_neighbours_Å": "O 0.00 0.00 -2.15; Ti 0.00 0.00 -0.14; Ti -2.21 0.00 -2.18; Ti 0.00 2.21 -2.18; Ti 2.21 0.00 -2.18; Ti 0.00 -2.21 -2.18; Ti 0.00 0.00 -4.36"}}, {"site_under_the_outermost_atoms_Å": 4.3, "the_guest_lies": "in the site", "formation_energy_eV": {"rev-vdW-DF2": -0.05, "RPBE": -0.06, "BEEF-vdW": -0.12, "r²SCAN+rVV10": -0.08, "range": "0.07 eV, of values near zero", "signs": "agree"}, "in_rev-vdW-DF2": {"move_off_the_site_Å": 0.0, "height_over_the_clean_face's_outermost_atoms_Å": -4.3, "nearest_neighbours_Å": {"Ti": [2.17, 2.17, 2.2, 2.2, 2.2, 2.2]}, "bader_charge_e": -1.39, "largest_move_of_a_film_atom_Å": 0.09, "it_and_its_neighbours_Å": "O 0.00 0.00 -4.30; Ti 0.00 0.00 -2.13; Ti 0.00 0.00 -6.47; Ti -2.20 0.00 -4.24; Ti 0.00 -2.20 -4.24; Ti 2.20 0.00 -4.24; Ti 0.00 2.20 -4.24"}}], "doubts": ["Some of these results are doubtful; see the notes after them."], "notes_on_the_results": {"doubts": ["The state at 2.1 Å may be a magnet, as its test with spin gave no usable energy.", "The state at 4.3 Å may be a magnet, as its test with spin gave no usable energy."]}, "run_times": ["rev-vdW-DF2 single points on a crystal at several volumes in VASP (2 atoms): 486 s on 16 vCPUs (AMD EPYC).", "RPBE single points on a crystal at several volumes in VASP (2 atoms): 38 s on 16 vCPUs (AMD EPYC).", "BEEF-vdW single points on a crystal at several volumes in VASP (2 atoms): 399 s on 16 vCPUs (AMD EPYC).", "r²SCAN+rVV10 single points on a crystal at several volumes in VASP (2 atoms): 128 s on 16 vCPUs (AMD EPYC).", "a search with the learned potential PET-MAD, 4 runs (96 atoms): 50 to 71 s each on 16 vCPUs (AMD EPYC).", "rev-vdW-DF2 relaxation of a slab in VASP, with the learned potential PET-MAD choosing the steps, 5 runs (96 atoms): 985 to 4,215 s each on 16 vCPUs (AMD EPYC, Intel Xeon).", "rev-vdW-DF2 single point on a slab in VASP, with Bader's charges by critic2, 4 runs (96 atoms): 1,025 to 2,265 s each on 16 vCPUs (AMD EPYC, Intel Xeon).", "RPBE, BEEF-vdW and r²SCAN+rVV10 single points on a slab in VASP, 4 runs (96 atoms): 3,897 to 6,830 s each on 16 vCPUs (AMD EPYC).", "rev-vdW-DF2 test for spin in VASP, 4 runs (96 atoms): 11,962 to 16,120 s each on 16 vCPUs (AMD EPYC, Intel Xeon).", "rev-vdW-DF2 relaxation of a molecule, and its single points in four functionals, in VASP, 3 runs (2 to 4 atoms): 132 to 209 s each on 16 vCPUs (AMD EPYC, Intel Xeon)."]}